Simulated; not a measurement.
{"reaction": "ZnMe(SiH3) → Zn(SiH3) + Me", "what": "Loss of Me from methyl(silyl)zinc as a radical, in the gas", "ligands": {"Me": "methyl", "SiH3": "silyl"}, "about": "Each species is calculated as one uncharged molecule in vacuum, in its lowest form found, whatever its form in a real solid, liquid or vapour. Molecules are chosen to fill series, and some have never been made.", "series": ["Loss of X from Zn(SiH3)X as a radical, in the gas", "Loss of Me from ZnMeZ as a radical, in the gas"], "method": {"program": "The DFT code, in Gaussian basis sets, with all electrons and scalar relativity (X2C).", "structures": "Shapes, conformers and spins were searched with the learned potential OrbMol-v2. The lowest few of each spin were then relaxed in PBE0-D3(BJ), which also gave the harmonic vibrations. That used x2c-TZVPPall on C and H, and the energies' basis on other atoms.", "energies": "Single points on those structures, each with a search for lower electronic states, in x2c-TZVPPall (quadruple zeta from K on) with added diffuse functions, and with no counterpoise correction. Open shells are unrestricted, and so is a singlet where that lowers it. Each species has the spin that is lowest in ωB97M-V, which is the main method. ωB97M(2) is a double hybrid.", "CCSD(T)": "On restricted Hartree–Fock orbitals, in x2c-TZVPPall, plus MP2's change on going to x2c-QZVPPall with added diffuse functions. Hf to Hg instead have cc-pwCVTZ-PP and cc-pwCVQZ-PP, with core potentials. The valence is correlated, with any shells just under it, and the rest is frozen. It isn't extrapolated to a complete basis.", "thermal_terms": "An ideal gas at 1 bar, of rigid rotors with PBE0-D3(BJ)'s unscaled harmonic vibrations. The entropy of modes under about 100 cm⁻¹ is damped by Grimme's formula. Only one conformer counts, so entropies and free energies of floppy molecules are rough. All the methods share these terms, and the spin–orbit shift.", "charges_and_bond_orders": "Intrinsic charges and spin populations come from the DFT code's own form of intrinsic atomic orbitals, and bond orders are Wiberg–Mayer indices in similar orbitals.", "spin_orbit_coupling": "Only degenerate radicals' first-order lowering is counted, from their PBE0 orbitals, or for a free atom from the DFT code's built-in PBE atom."}, "check_against_measurements": "Bonds like this one missed the check: ωB97M-V puts the first bonds of ZnEt2, CdMe2 and HgMe2 15 to 26% over their measured values, and CCSD(T) is high too. On 36 measured main-group bond enthalpies (nearly all to H, halogens or alkyls, and none of them to Ga or In), ωB97M-V is off by a mean of 10 kJ/mol (3.1%), and passes the marks that were set beforehand.", "check_of_the_search": "Of 139 random reactions that were searched again, with 2.5 times the effort and other random starts, 0 of 263 species and 2 of 32 saddles came out over 4 kJ/mol lower. The largest fall in a barrier was 41 kJ/mol (13%). The reaction enthalpies moved by a mean of 0.1 kJ/mol (0.04%). That leaves out 1 whose repeat hadn't ended.", "products_less_reactants": {"enthalpy_at_298_K_kJ_per_mol": {"ωB97M-V": 299.0, "PBE0-D3(BJ)": 285.4, "r²SCAN-D4": 277.6, "ωB97M(2)": 304.0, "CCSD(T)": 309.8}, "agreement": "The 5 values agree on its sign. They span 32 kJ/mol, or 11% of ωB97M-V's.", "its_parts_kJ_per_mol": {"ωB97M-V electronic energy": 311.6, "spin–orbit shift": 0.0, "PBE0-D3(BJ) zero-point energy": -16.5, "heating to 298 K": 3.9}, "PBE0-D3(BJ)_entropy_at_298_K_J_per_mol_K": 144, "ωB97M-V_Gibbs_energy_at_1_bar_kJ_per_mol": {"298 K": 256, "500 K": 225, "700 K": 194}, "D3(BJ)_dispersion's_part_of_PBE0's_value_kJ_per_mol": 2.9}, "the_broken_bond_in_PBE0-D3(BJ)": {"ligand": "Me", "distances_Å": {"Zn–C": 1.936}, "bond_order": 0.52, "relaxed_force_constant_N_per_m": 222, "ligand's_intrinsic_charge_e": -0.59, "ligand's_Bader_charge_e": -0.4, "electronic_energy_to_part_the_unrelaxed_fragments_kJ_per_mol": 338, "their_relaxation_afterwards_kJ_per_mol": {"the rest": -4, "the ligand": -36}}, "ceilings_on_the_rate": {"method": "A rough ceiling, as no path was searched: the equilibrium constant, times the rate at which the two products would rejoin if every collision of hard spheres 5 Å across did so, and at most kT/h. A barrier to rejoining, a change of spin or the need to line up makes the real rate lower, perhaps by powers of ten. It's the forward rate alone, in the high-pressure limit, so a small molecule at a reactor's pressure can be far slower, and a surface far faster. The rates aren't checked against measurements, and an error of 10 kJ/mol changes one 8-fold at 300 °C. The methods share their entropies, whose error can be tenfold too, and isn't in the spread.", "200 °C": {"log10_of_the_rate_per_s": {"ωB97M-V": -15.3, "PBE0-D3(BJ)": -13.8, "r²SCAN-D4": -12.9, "ωB97M(2)": -15.8, "CCSD(T)": -16.5}, "spread_across_methods_in_powers_of_ten": 3.6, "in_ωB97M-V": {"set_by": "the products' parting", "ΔH_kJ_per_mol": 299, "log10_of_the_prefactor_of_exp(−ΔH/RT)_per_s": 17.7}}, "300 °C": {"log10_of_the_rate_per_s": {"ωB97M-V": -9.5, "PBE0-D3(BJ)": -8.3, "r²SCAN-D4": -7.5, "ωB97M(2)": -10.0, "CCSD(T)": -10.5}, "spread_across_methods_in_powers_of_ten": 2.9, "in_ωB97M-V": {"set_by": "the products' parting", "ΔH_kJ_per_mol": 298, "log10_of_the_prefactor_of_exp(−ΔH/RT)_per_s": 17.7}}, "400 °C": {"log10_of_the_rate_per_s": {"ωB97M-V": -5.4, "PBE0-D3(BJ)": -4.4, "r²SCAN-D4": -3.8, "ωB97M(2)": -5.8, "CCSD(T)": -6.3}, "spread_across_methods_in_powers_of_ten": 2.5, "in_ωB97M-V": {"set_by": "the products' parting", "ΔH_kJ_per_mol": 297, "log10_of_the_prefactor_of_exp(−ΔH/RT)_per_s": 17.6}}}, "species": [{"species": "ZnMe(SiH3)", "name": "methyl(silyl)zinc", "formula": "CH6SiZn", "spin": "singlet", "starts_relaxed": {"by the learned potential": 16, "by DFT, until clearly higher": 1}, "in_PBE0-D3(BJ)": {"bonds_to_the_centre": [{"ligand": "Me", "count": 1, "distances_Å": {"Zn–C": 1.936}, "bond_order": 0.52, "relaxed_force_constant_N_per_m": 222, "ligand's_intrinsic_charge_e": -0.59}, {"ligand": "SiH3", "count": 1, "distances_Å": {"Zn–Si": 2.356}, "bond_order": 0.63, "relaxed_force_constant_N_per_m": 134, "ligand's_intrinsic_charge_e": -0.48}], "angles_degrees": {"C–Zn–Si": [180]}, "centre's_charge_e": {"intrinsic": 1.07, "Bader": 0.55}, "dipole_moment_D": 0.94, "highest_filled_level_eV": -7.03, "orbital_gap_eV": 6.23, "zero_point_energy_kJ_per_mol": 155.2, "entropy_at_298_K_J_per_mol_K": 330, "strongest_harmonic_infrared_bands_[cm⁻¹,km/mol]": [[568, 47], [661, 29], [860, 241], [941, 77], [2186, 285]], "atoms_Å": "Zn 0.000 0.000 0.000; C 0.556 0.677 1.726; H -0.308 0.877 2.365; H 1.195 -0.044 2.242; H 1.118 1.608 1.621; Si -0.678 -0.828 -2.098; H -1.962 -1.584 -2.017; H -0.888 0.264 -3.093; H 0.328 -1.757 -2.689"}}, {"species": "Zn(SiH3)", "name": "(silyl)zinc", "formula": "H3SiZn", "spin": "doublet", "⟨S²⟩_in_ωB97M-V": 0.757, "starts_relaxed": {"by the learned potential": 16, "by DFT, until clearly higher": 3}, "in_PBE0-D3(BJ)": {"bonds_to_the_centre": [{"ligand": "SiH3", "count": 1, "distances_Å": {"Zn–Si": 2.484}, "bond_order": 0.66, "relaxed_force_constant_N_per_m": 72, "ligand's_intrinsic_charge_e": -0.47}], "centre's_charge_e": {"intrinsic": 0.47, "Bader": 0.12}, "centre's_intrinsic_spin_population": 0.47, "dipole_moment_D": 0.57, "highest_filled_level_eV": -5.11, "orbital_gap_eV": 2.68, "zero_point_energy_kJ_per_mol": 60.6, "entropy_at_298_K_J_per_mol_K": 280, "strongest_harmonic_infrared_bands_[cm⁻¹,km/mol]": [[319, 31], [814, 301], [932, 72], [2177, 73], [2198, 178]], "atoms_Å": "Zn 0.000 0.000 0.000; Si 0.340 1.094 -2.204; H -0.782 2.026 -2.510; H 1.608 1.876 -2.219; H 0.409 0.081 -3.295"}}, {"species": "Me", "name": "methyl radical", "formula": "CH3", "smiles": "[CH3]", "spin": "doublet", "⟨S²⟩_in_ωB97M-V": 0.753}], "run_times": ["search over shapes, conformers and spins, with the learned potential OrbMol-v2, 3 runs (4 to 9 atoms): 14 to 21 s each on 4 vCPUs (AMD EPYC).", "PBE0-D3(BJ) relaxations and vibrations, in the DFT code, 3 runs (4 to 9 atoms): 14 to 94 s each on 4 vCPUs (AMD EPYC, Intel Xeon).", "single points in four functionals, with PBE0's charges and bond orders, in the DFT code, 3 runs (4 to 9 atoms): 15 to 70 s each on 4 vCPUs (AMD EPYC).", "CCSD(T) in a triple-zeta basis, and MP2 in a quadruple-zeta one, in the DFT code (9 atoms): 35 s on 8 vCPUs (AMD EPYC).", "CCSD(T) in a triple-zeta basis, and MP2 in a quadruple-zeta one, in the DFT code, 2 runs (4 to 5 atoms): 4 to 64 s each on 4 vCPUs (AMD EPYC).", "PBE0-D3(BJ) single points of the two unrelaxed fragments, in the DFT code (5 atoms): 7 s on 4 vCPUs (AMD EPYC)."]}